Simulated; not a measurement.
{"formula": "Sr2Ag4InAl3", "space_group": "P-4m2", "property": "Bader charges", "method": {"name": "r²SCAN, with Bader's analysis of the density", "program": "our DFT code", "known_error": "In our tests on over 100 crystals, our DFT code's and VASP's mean charges of an element differed by 0.01 e in the median, and by about 0.3 e at most, in perchlorates, where our DFT code's match a calculation with all the electrons."}, "notes": ["Sites are numbered by element in the order of the structure's list, and are given only where an element's atoms differ by 0.05 e or more.", "A Bader charge is not an oxidation state: in a salt it's usually smaller, and in an alloy it also counts how the atoms share the space.", "Our own script averages the atoms' charges, and gives any maximum of the density on a bond between two like atoms of a non-metal or metalloid to those atoms.", "Electrons between the atoms, as in an electride, count as an atom's unless the density has a maximum there."], "structure": {"cell": {"a": 4.541, "c": 11.062}, "sites": [["Sr", "2g", 0, 0.5, 0.2451], ["Ag", "1a", 0, 0, 0], ["Ag", "1b", 0.5, 0.5, 0], ["Ag", "2g", 0, 0.5, 0.6454], ["In", "1c", 0.5, 0.5, 0.5], ["Al", "1d", 0, 0, 0.5], ["Al", "2g", 0, 0.5, 0.8821]], "relaxed_in": "r²SCAN", "starting_structure": "a calculated one from the Alexandria database"}, "values": {"mean_charges_e": {"Sr": 1.4, "Ag": -1.28, "In": -0.04, "Al": 0.79}, "charges_of_unlike_sites_e": {"Al1": 0.49, "Al2": 0.94}, "mean_basin_volumes_Å3": {"Sr": 19.9, "Ag": 28.6, "In": 25.0, "Al": 16.3}}, "ground_state": {"method": "r²SCAN", "program": "our DFT code", "energy_above_hull_meV_per_atom": 72, "magnetic_order": "none"}, "run_times": {"this_property": ["Our DFT code, r²SCAN single point with Bader charges (10 atoms, 384 k-points): 34 s on 4 vCPUs (AMD EPYC)."]}}